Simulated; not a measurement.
{"formula": "K3Na2GaBr6", "space_group": "C2/m", "property": "refractive index and optical absorption", "method": {"name": "r²SCAN+rVV10 by independent particles, moved to HSE06's gap, without excitons, local fields, phonons or spin–orbit coupling", "program": "dft", "known_error": "In our tests on 54 crystals with direct gaps over 1.2 eV, it missed the refractive index measured below the gap by 3% on average, while Abbe numbers were about a quarter too high, and absorption near the edge was often only half the measured."}, "notes": ["The onsets rest on HSE06's gap, which is too narrow in such halides, and leave out excitons, which lower a real edge and so take back part of that error. In our tests on five, that gap lay from 1.5 eV under the measured edge of absorption to 0.3 above it.", "Coordinates of k are in the reciprocal axes of the conventional cell.", "The remaining notes are on the crystal's structure and ground state.", "The gap of a halide in r²SCAN+rVV10 is typically 25 to 35% too narrow, by our tests."], "structure": {"cell": {"a": 19.322, "b": 4.427, "c": 8.917, "beta": 103.09}, "sites": [["K", "2a", 0, 0, 0], ["K", "4i", 0.3365, 0, 0.6645], ["Na", "4i", 0.3307, 0, 0.1616], ["Ga", "2c", 0, 0, 0.5], ["Br", "4i", 0.1659, 0, 0.6044], ["Br", "4i", 0.172, 0, 0.0715], ["Br", "4i", 0.4909, 0, 0.2521]], "relaxed_in": "r²SCAN+rVV10", "starting_structure": "a calculated one from the Alexandria database"}, "values": {"refractive_index_at_long_wavelengths": 1.76, "electronic_permittivity": 3.11, "refractive_index_at_589_nm": 1.81, "refractive_index_at_589_nm_by_polarisation": {"at 34° from a": 1.8, "along b": 1.81, "at 47° from c": 1.82}, "birefringence_at_long_wavelengths": 0.016, "birefringence_at_589_nm": 0.018, "abbe_number": 24, "onset_of_direct_absorption_at_1_per_μm_eV": 4.28, "onset_above_band_gap_eV": 0.03, "onset_of_direct_absorption_at_10_per_μm_eV": 4.88, "direct_absorption_at_589_nm_per_μm": 0, "efficiency_of_an_ideal_solar_cell_0.5_μm_thick_by_direct_absorption_percent": 0.0}, "ground_state": {"method": "r²SCAN+rVV10", "program": "dft", "energy_above_hull_meV_per_atom": 57, "magnetic_order": "none"}, "notes_on_the_results": {"notes": ["Every transition is moved up by 0.54 eV, which makes the least direct gap 4.27 eV, as in HSE06. That is also its band gap, to within 0.02 eV.", "The transition across r²SCAN+rVV10's least direct gap, at the zone-boundary point k = (1, 0, −0.5), is allowed: its Kane energy 2|p|²/m is 1.08 eV, as a mean over polarisations.", "Some polarisation reaches 1 per μm at 4.27 eV, and at 4.67 eV all of them do, a spread of 0.41 eV. The first polarisation lies at 13° from c and the last at 43° from a, 73° apart.", "Up to 11 eV, the mean ε₂, smoothed by 0.1 eV, has peaks of 2.7 at 5.1 eV, 4.4 at 6.5 eV and 4.1 at 8.4 eV."]}, "run_times": {"this_property": ["HSE06 single point with band energies (12 atoms, 15 k-points, bands at 6 k-points): 20 s on 16 vCPUs (Intel Xeon).", "r²SCAN+rVV10 single point with independent-particle optics (12 atoms, 60 k-points, 30-point k-mesh for the optics, 115 bands, k·p interpolation between the k-points): 63 s on 4 vCPUs (Intel Xeon).", "r²SCAN+rVV10 single point with independent-particle optics (12 atoms, 60 k-points, 1 k-point for the optics, 32 empty bands): 44 s on 4 vCPUs (Intel Xeon).", "Together these used 12 vCPU-minutes."]}}